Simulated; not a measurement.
{"formula": "TlCuSe2", "space_group": "I-42d", "property": "the gap and the moments in HISS, a hybrid with two range separations", "method": {"name": "a middle-range hybrid, starting from the crystal as relaxed in r²SCAN", "program": "dft", "run_in": "HISS", "in_general": "HISS has exact exchange only at middle range (Lucero et al., 2012). Spin–orbit coupling and zero-point motion are left out. Allowing for those, in our tests it usually beat HSE06 in main-group semiconductors above 1.5 eV (tetrahedral ones mostly within 0.3), copper and silver halides, and wide-gap ionic crystals, though there it stays too narrow. Narrower gaps were too wide, and transition-metal oxides' by up to 3 eV. The DFT code gives the levels and the moments, and our own scripts find the band edges among them.", "caveats": ["The authors of HISS fitted its three parameters partly to the band gaps of a small set of solids, and this crystal may have been among them."]}, "notes": ["The DFT code calculated the crystal as relaxed in r²SCAN, with no atom moved, in HISS, which has exact exchange only at middle range, on PBE: at most 36%, where two electrons are 0.8 Å apart, and none where they meet or are far apart.", "The ground state has no moments and none were allowed here, so a gap that needs them would be missed."], "structure": {"cell": {"a": 5.891, "c": 11.845}, "sites": [["Tl", "4a", 0, 0, 0], ["Cu", "4b", 0, 0, 0.5], ["Se", "8d", 0.2961, 0.25, 0.125]], "relaxed_in": "r²SCAN", "starting_structure": "a measured one from the Crystallography Open Database"}, "values": {"band_gap_by_HISS_in_eV": 0, "excess_of_the_least_direct_gap_over_the_band_gap_by_HISS_in_eV": null}, "notes_on_the_results": {"notes": ["Band gap (HISS): none, or under 0.05 eV. The band edges aren't followed once the gap has closed, so how far the bands overlap or have crossed is unknown.", "Band gap (r²SCAN): none, or under 0.05 eV, as the valence and conduction bands touch or nearly do. The density of states at the Fermi level, averaged over about 0.1 eV, is 0.03 per eV per atom."]}, "run_times": {"this_calculation": ["HISS single point with band energies (8 atoms, 75 k-points, bands at 4 k-points): 3.7 min on 16 vCPUs (Intel Xeon).", "HISS single point (8 atoms, 75 k-points): 1.7 min on 16 vCPUs (Intel Xeon).", "Together these used 87 vCPU-minutes."]}}